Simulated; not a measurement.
{"formula": "In3UCl7", "space_group": "Cm", "property": "band gap", "method": {"name": "HSE06, without phonons or spin–orbit coupling", "program": "dft", "known_error": "We have no test on such magnets, and in our tests on four magnetic dioxides of actinides HSE06 missed the measured gap by 0.3 eV on average."}, "notes": ["The least direct gap is taken within one spin.", "Spin–orbit coupling, which is left out, splits the 5f bands of uranium, and may change this gap markedly.", "Coordinates of k are in the reciprocal axes of the conventional cell.", "The remaining notes are on the crystal's structure and ground state.", "The ground state's moments on uranium are the spins alone, without the orbital moments that spin–orbit coupling brings. The real moments on uranium, and their order, may be quite different, or they may vanish.", "r²SCAN+U can choose the wrong magnetic order, or give one to a crystal that really has none."], "caution": "The crystal's structure or ground state is in some doubt; see the notes after the results.", "structure": {"cell": {"a": 11.015, "b": 9.301, "c": 8.614, "beta": 126.89}, "sites": [["In", "2a", 0, 0, 0], ["In", "4b", 0.1092, 0.2041, 0.6061], ["U", "2a", 0.5757, 0, 0.1572], ["Cl", "2a", 0.3033, 0, 0.0663], ["Cl", "2a", 0.6443, 0, 0.5422], ["Cl", "2a", 0.8302, 0, 0.1971], ["Cl", "4b", 0.1689, 0.2304, 0.3171], ["Cl", "4b", 0.4483, 0.1797, 0.8456]], "relaxed_in": "r²SCAN+U (U = 1 eV on uranium)", "starting_structure": "a calculated one from the Alexandria database"}, "values": {"band_gap_eV": 2.09, "gap_type": "indirect", "valence_top_at": "Γ", "conduction_bottom_at": "zone-boundary point k = (0, 1, 0)", "least_direct_gap_eV": 2.19, "least_direct_gap_at": "Γ", "band_gap_with_spin_orbit_eV": null, "sizes_of_the_largest_moments_within_atomic_spheres_μB": {"U": 1.87}}, "ground_state": {"method": "r²SCAN+U", "program": "dft", "energy_above_hull_meV_per_atom": 61, "band_gap_eV": 1.06, "band_gap_with_spin_orbit_eV": 1.09, "magnetic_order": "ferromagnetic", "kind_of_order_is_decided_in_this_method": false}, "notes_on_the_results": {"notes": ["Both edges belong to the majority spin.", "HSE06 with spin–orbit coupling isn't set up here for magnets. The change that the coupling makes in r²SCAN+U would leave a gap of 2.12 eV, but what it does to this partly filled shell there needn't hold in HSE06.", "The remaining notes are on the crystal's structure and ground state.", "The magnetic order is undecided, since the lowest states are too close to rank with confidence. The spins lie 7.2 Å or more apart and hardly couple, so they would be paramagnetic at all but the lowest temperatures.", "The gap depends on the order: in r²SCAN+U and on the same k-points, another state, with opposed spins and no net moment, has a gap that is 0.14 eV wider."]}, "run_times": {"this_property": ["HSE06 single point with band energies, 2 runs (11 atoms, 3×3×3 k-mesh, bands at 5 k-points, spin-polarised): 5.8 to 7.2 min each on 16 vCPUs (Intel Xeon).", "PBEsol+U single point, 2 runs (11 atoms, 2×2×2 k-mesh, spin-polarised): 19 to 34 s each on 4 vCPUs (Intel Xeon).", "PBEsol+U search for the lowest filling of the orbitals (11 atoms, 2×2×2 k-mesh, spin-polarised, light settings): 85 s on 4 vCPUs (Intel Xeon).", "Together these used 3.6 vCPU-hours."]}}